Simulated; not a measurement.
{"material": "amorphous Al₆₂Mg₂₃Si₁₅ oxide", "family": "silicate glasses and oxynitrides", "design": {"base": "Al", "second": "Si", "second_percent": 15, "third": "Mg", "third_percent": 23, "fourth": null, "fourth_percent": 0, "nitrogen": 0}, "nominal_atomic_percent": {"Al": 25.2, "Mg": 9.35, "O": 59.35, "Si": 6.1}, "method": "One cell of this glass, which learned potentials quenched from the melt and DFT then relaxed. One cell's values scatter about the glass's. Springs kept the hot anions from pairing. So fast a quench leaves more disorder than a real glass has, and the composition may really crystallise or unmix. VASP then calculated the cells in r²SCAN+rVV10 at one k-point, without spin. A cell counts as relaxed if no force is over 0.15 eV/Å. A learned potential proposes how the ions follow a strain or a field, and directions in which it slides are pinned. That can leave one cell's modulus a fifth too high. The moduli are Voigt's averages, an upper bound. Neighbours are counted within 1.32 times the cation's usual distance to its three nearest anions, and their means are over the cations. The mean bond length averages each kind of bond's median. The formation energy is from the elements' crystals and molecules, whose runs had their own cutoff and k-meshes, with no correction. The electrons' responses are plain r²SCAN's. The spectrum is of independent electrons on a finer mesh, with the empty bands raised by HSE06's shift. Tauc's line is fitted where α is 30,000 to 200,000 per cm, and no gap is given where it ends well below the cells' lowest transitions. The index is at 633 nm, from ε∞ in a finite field, with that spectrum's dispersion.", "check_against_measurements": {"summary": "Against measurements on dense films and bulk glasses of oxides and oxynitrides, this method's mean error, and its root-mean-square error in a change, were: density 1% low and 5% (45 cases); Young's modulus 18% low and 21% (29 cases); index 1% high and 3% (34 cases); dielectric constant κ 3% low and 37% (76 cases); Tauc gap 13% low and 23% (31 cases, and 1 with no value). Over amorphous materials of all sorts, they were 1% high and 2% for 50 bond lengths, and 1% high and 13% for 53 coordination numbers. No formation energy or thermal conductivity was compared.", "properties": {"density": {"bar": "met", "least_change_taken_as_resolved": "12%"}, "Young's modulus": {"bar": "missed, with an error in a change of 21% (23% among films), against a bar of 11% and 64% for predicting no change", "least_change_taken_as_resolved": "26%"}, "refractive index": {"bar": "missed, with an error in a change of 4.1% among films, against a bar of 3.5% and 19% for predicting no change", "least_change_taken_as_resolved": "7%"}, "dielectric constant κ": {"bar": "missed, with an error in a change of 37% (45% among films), against a bar of 15% and 90% for predicting no change", "least_change_taken_as_resolved": "45%"}, "Tauc gap": {"bar": "missed, with an error in a change of 23%, against a bar of 9% and 39% for predicting no change", "least_change_taken_as_resolved": "26%"}, "mean bond length": {"bar": "missed, with an error in a change of 2.7% among films, against a bar of 2% and 22% for predicting no change", "least_change_taken_as_resolved": "4%"}, "mean coordination number": {"bar": "missed, with an error in a change of 13% (15% among films), against a bar of 10% and 69% for predicting no change", "least_change_taken_as_resolved": "17%"}}}, "atoms_in_the_cell": {"Al": 24, "Mg": 9, "O": 57, "Si": 6}, "density_g_per_cm3": 3.065, "youngs_modulus_gpa": 145.144, "mean_coordination": 4.436, "mean_bond_length_angstrom": 1.839, "formation_energy_ev_per_atom": -3.15, "static_dielectric_constant": 8.183, "refractive_index": 1.653, "tauc_gap_ev": 5.609, "bulk_modulus_gpa": 114.703, "shear_modulus_gpa": 56.297, "electronic_dielectric_constant": 2.692, "hse06_gap_between_levels_at_gamma_ev": 5.391, "failures": [], "structure_from_the_learned_potential": {"cubic_cell_side_angstrom": 10.194, "positions_angstrom": {"Al": [[8.721, 4.38, 8.151], [9.361, 8.972, 6.734], [9.945, 7.007, 9.052], [2.483, 0.231, 0.355], [6.099, 3.863, 7.638], [0.061, 3.075, 3.16], [3.724, 2.997, 9.549], [1.432, 4.611, 8.273], [0.323, 2.541, 0.04], [7.919, 6.12, 0.773], [4.278, 5.466, 6.519], [9.937, 9.565, 1.032], [5.003, 6.562, 3.877], [7.582, 4.475, 4.847], [2.391, 6.095, 3.753], [4.931, 3.727, 4.293], [1.985, 10.155, 7.271], [9.88, 5.295, 5.426], [4.321, 2.087, 6.548], [6.466, 10.091, 7.729], [0.582, 5.447, 1.187], [4.004, 8.527, 5.672], [6.642, 9.123, 0.68], [10.106, 0.094, 4.08]], "Mg": [[4.707, 1.496, 1.788], [9.577, 7.462, 3.571], [1.54, 6.989, 6.562], [3.187, 7.143, 0.993], [2.458, 9.32, 3.1], [5.52, 6.199, 9.56], [6.99, 7.43, 5.785], [9.272, 1.537, 7.539], [7.878, 1.303, 2.117]], "O": [[9.853, 3.062, 8.611], [2.976, 1.037, 2.648], [5.549, 5.521, 7.814], [8.592, 5.82, 9.271], [0.235, 0.025, 7.414], [1.612, 3.064, 3.93], [4.833, 3.431, 2.514], [2.657, 5.477, 7.26], [8.393, 6.206, 5.148], [8.174, 9.769, 1.228], [6.773, 2.838, 4.444], [4.984, 3.811, 6.14], [4.596, 9.721, 4.534], [9.46, 8.908, 4.986], [0.788, 0.8, 0.388], [6.802, 7.412, 0.384], [1.578, 0.488, 4.619], [0.964, 5.773, 9.62], [2.8, 1.417, 6.943], [10.089, 7.518, 7.404], [6.386, 1.793, 0.809], [0.412, 3.699, 1.481], [9.522, 1.49, 3.146], [4.851, 9.14, 7.251], [10.062, 8.286, 10.12], [9.307, 6.239, 1.848], [3.308, 7.632, 3.941], [2.741, 8.966, 1.232], [3.678, 5.162, 4.511], [2.433, 8.658, 6.407], [6.136, 5.175, 4.134], [0.932, 6.313, 4.732], [9.289, 4.067, 4.278], [7.601, 1.041, 8.612], [4.956, 6.993, 5.765], [7.673, 4.108, 6.674], [3.619, 1.533, 0.231], [7.24, 3.562, 9.017], [8.782, 2.214, 0.534], [0.056, 4.922, 7.099], [4.843, 2.677, 8.226], [8.615, 1.282, 5.754], [5.672, 9.616, 9.405], [6.352, 7.908, 3.843], [6.021, 1.168, 6.382], [6.769, 4.878, 1.183], [4.662, 6.151, 2.101], [1.919, 6.059, 2.086], [4.428, 4.494, 0.126], [2.838, 9.714, 8.871], [5.53, 9.669, 2.001], [0.311, 9.137, 2.698], [7.591, 8.898, 7.03], [2.006, 3.317, 9.313], [4.077, 7.464, 9.416], [6.982, 0.376, 3.905], [3.935, 2.203, 4.727]], "Si": [[7.144, 1.437, 5.182], [2.515, 1.731, 4.03], [4.274, 8.918, 8.786], [5.212, 4.682, 1.559], [7.432, 2.15, 9.84], [5.84, 9.422, 3.568]]}}, "structure_relaxed_by_dft": {"cubic_cell_side_angstrom": 10.18, "positions_angstrom": {"Al": [[8.709, 4.386, 8.134], [9.338, 8.961, 6.725], [9.929, 7.005, 9.041], [2.481, 0.228, 0.354], [6.097, 3.86, 7.622], [0.06, 3.075, 3.147], [3.724, 2.985, 9.535], [1.422, 4.589, 8.265], [0.331, 2.54, 0.042], [7.909, 6.113, 0.778], [4.271, 5.456, 6.505], [9.919, 9.561, 1.032], [4.995, 6.554, 3.869], [7.573, 4.471, 4.829], [2.388, 6.081, 3.748], [4.924, 3.718, 4.292], [1.975, 10.136, 7.259], [9.866, 5.285, 5.41], [4.318, 2.081, 6.541], [6.452, 10.08, 7.72], [0.586, 5.442, 1.182], [3.99, 8.515, 5.663], [6.627, 9.116, 0.683], [10.086, 0.096, 4.079]], "Mg": [[4.699, 1.488, 1.789], [9.556, 7.451, 3.571], [1.531, 6.964, 6.563], [3.189, 7.132, 0.995], [2.448, 9.306, 3.097], [5.521, 6.192, 9.538], [6.971, 7.401, 5.791], [9.272, 1.553, 7.522], [7.865, 1.315, 2.115]], "O": [[9.852, 3.077, 8.599], [2.974, 1.033, 2.647], [5.552, 5.521, 7.792], [8.575, 5.818, 9.262], [0.229, 0.024, 7.404], [1.609, 3.066, 3.922], [4.82, 3.42, 2.517], [2.654, 5.454, 7.252], [8.382, 6.203, 5.128], [8.158, 9.765, 1.228], [6.763, 2.835, 4.425], [4.977, 3.8, 6.137], [4.588, 9.712, 4.533], [9.441, 8.898, 4.979], [0.79, 0.801, 0.4], [6.791, 7.405, 0.39], [1.571, 0.485, 4.619], [0.956, 5.765, 9.604], [2.797, 1.415, 6.945], [10.062, 7.505, 7.39], [6.372, 1.797, 0.809], [0.411, 3.699, 1.478], [9.511, 1.488, 3.137], [4.836, 9.133, 7.24], [10.051, 8.292, 10.097], [9.301, 6.238, 1.849], [3.305, 7.618, 3.935], [2.746, 8.952, 1.233], [3.671, 5.151, 4.513], [2.42, 8.636, 6.401], [6.121, 5.17, 4.137], [0.931, 6.307, 4.722], [9.273, 4.065, 4.257], [7.592, 1.04, 8.592], [4.941, 6.987, 5.758], [7.665, 4.108, 6.654], [3.628, 1.516, 0.223], [7.236, 3.563, 8.998], [8.774, 2.211, 0.528], [0.059, 4.922, 7.08], [4.847, 2.67, 8.217], [8.614, 1.282, 5.741], [5.659, 9.604, 9.394], [6.345, 7.892, 3.833], [6.013, 1.165, 6.37], [6.774, 4.863, 1.198], [4.658, 6.136, 2.097], [1.924, 6.047, 2.08], [4.437, 4.476, 0.121], [2.819, 9.693, 8.857], [5.517, 9.661, 1.997], [0.308, 9.129, 2.694], [7.572, 8.885, 7.019], [2.004, 3.306, 9.32], [4.069, 7.444, 9.403], [6.977, 0.373, 3.896], [3.931, 2.196, 4.727]], "Si": [[7.138, 1.436, 5.173], [2.51, 1.73, 4.027], [4.259, 8.903, 8.774], [5.213, 4.665, 1.559], [7.421, 2.149, 9.822], [5.829, 9.407, 3.564]]}}, "run_times": ["melt and quench on the learned potential PET-MAD-S 1.6 (with VASP's single points, to correct its pressure), 6 runs (96 to 103 atoms): 4,538 to 5,145 s each on 4 vCPUs (AMD EPYC).", "r²SCAN+rVV10 relaxation in VASP, 6 runs (96 to 103 atoms): 236 to 518 s each on 16 vCPUs (AMD EPYC).", "r²SCAN response to a field in VASP, 4 runs (96 to 103 atoms): 493 to 792 s each on 16 vCPUs (AMD EPYC, Intel Xeon).", "r²SCAN+rVV10 force constants in VASP, 4 runs (96 to 103 atoms): 438 to 953 s each on 16 vCPUs (AMD EPYC).", "r²SCAN+rVV10 elastic constants in VASP, 5 runs (96 to 103 atoms): 640 to 912 s each on 16 vCPUs (AMD EPYC, Intel Xeon).", "HSE06 levels in VASP, 4 runs (96 to 103 atoms): 115 to 197 s each on 16 vCPUs (AMD EPYC).", "r²SCAN optical spectrum in VASP, 4 runs (96 to 103 atoms): 392 to 685 s each on 16 vCPUs (AMD EPYC).", "r²SCAN+rVV10 elastic constants in VASP, with no result: 782 s on 16 vCPUs (AMD EPYC)."]}